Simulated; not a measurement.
{"formula": "CsK2Br3", "space_group": "P-3m1", "property": "spin–orbit splittings at the band edges", "method": {"name": "r²SCAN with spin–orbit coupling", "program": "dft", "known_error": "In our tests on 11 semiconductors with no atom heavier than tellurium, r²SCAN's split-off energies were typically 5% under the measured ones (in Carrier and Wei, arXiv:cond-mat/0403409), while its gaps are usually too narrow, and its spin splittings have had only one test against measurement (Sakano et al., arXiv:1205.3005)."}, "notes": ["The bands, and so the gap, were made self-consistent with spin–orbit coupling, with no atom moved.", "The crystal has an inversion, which with time reversal keeps every level twofold, so no band's spins are split.", "The remaining notes are on the crystal's structure and ground state.", "The gap of a halide in r²SCAN+rVV10 is typically 25 to 35% too narrow, by our tests."], "caution": "Some of these results are doubtful; see the notes after them.", "values": {"r²SCAN_gap_without_the_coupling_eV": 5.0, "r²SCAN_gap_with_the_coupling_eV": 4.85, "valence_top_at": "Γ", "conduction_bottom_at": "Γ", "valence_spin_splitting_meV": 0, "valence_spin_splitting_coefficient_α_eV_Å": 0, "conduction_spin_splitting_meV": 0, "conduction_spin_splitting_coefficient_α_eV_Å": 0}, "structure": {"cell": {"a": 4.749, "c": 11.861}, "sites": [["Cs", "1a", 0, 0, 0], ["K", "2d", "1/3", "2/3", 0.3459], ["Br", "1b", 0, 0, 0.5], ["Br", "2d", "1/3", "2/3", 0.8078]], "relaxed_in": "r²SCAN+rVV10", "starting_structure": "a calculated one from the Open Quantum Materials Database"}, "ground_state": {"method": "r²SCAN+rVV10", "program": "dft", "energy_above_hull_meV_per_atom": 22, "magnetic_order": "none"}, "notes_on_the_results": {"notes": ["Without the coupling, the valence edge at Γ has three levels within 33 meV. With it, the second pair of levels there lies 26 meV lower than the first, and the third 294 meV lower. The closest fit to one threefold level has a split-off energy of 280 meV. That doesn't count as a value, since without the coupling another level lies only 256 meV beyond them, and may be among those pairs.", "Without the coupling, the conduction edge isn't a threefold level that lies clear of the other bands, so it gets no split-off energy.", "The remaining notes are on the crystal's structure and ground state.", "Learned potentials relaxed some other structures of this formula and put them higher, and DFT didn't calculate them, so one may still be lower."]}, "run_times": {"this_property": ["r²SCAN single point, 2 runs (6 atoms): 7 s (50 k-points) and 10 s (243 k-points) on 4 vCPUs (Intel Xeon).", "r²SCAN single point with band energies, 2 runs (6 atoms, 50 k-points): 5 s (bands at 3 k-points) and 12 s (bands at 51 k-points) on 4 vCPUs (Intel Xeon).", "r²SCAN+SOC single point with band energies (6 atoms, 50 k-points, with a search for the band edges over many further k-points): 9 s on 16 vCPUs (Intel Xeon).", "Together these used 4.7 vCPU-minutes."]}}